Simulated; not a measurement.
{"formula": "MgFeIn4", "space_group": "Pmma", "property": "orbital make-up of the electronic states", "method": {"name": "r²SCAN, with Löwdin's projections of the states", "program": "our DFT code", "known_error": "In our tests on 61 crystals, our DFT code and VASP agreed within 0.05 eV on a centre and 1 point on a share nine times in ten, but another choice of orbitals often changes a share by 10 to 60% of itself, and typically moves a centre by 0.1 eV, or by 0.3 for an early metal's d and 0.7 for a metal's p."}, "notes": ["Our DFT code projects the states on free atoms' orbitals, made orthogonal by Löwdin's method, and our own script averages over energy, so counts and shares are approximate.", "A shell's centre is the mean energy of the middle 80% of its filled states, over all its element's atoms, and its marks are the means around their 10% and 90% points. Its count includes its share of the bonds, so a formally empty shell has one too.", "Energies are from the Fermi level, and states are counted down to −12 eV, or −17 for In 5s and In 5p. A shell may have gaps between its marks, so its centre is a mean and needn't be a level. Weight in a distant band can pull a mark far out, and the centre too.", "Densities of states are of both spins, and are converged to about 5%, except beside narrow peaks and in dips. Those at the Fermi level are averaged over about 0.1 eV, so beside a steep edge they take in its tail.", "The rest of the states lies in shells that aren't named, such as most elements' outer s, or in no orbital, as between the atoms. Most metals' empty p shells aren't projected on, so their neighbours' counts and shares take in part of that weight.", "These states are calculated without spin–orbit coupling, which would split In 5p.", "The remaining notes are on the crystal's structure and ground state.", "r²SCAN puts the magnetic metals Cr, Fe and Co too low in energy beside many of their compounds, so one that has been made can seem unstable, most of all where that element is among its competing phases.", "r²SCAN can give a metal moments that are too large, or that the real one lacks, and can choose the wrong order."], "caution": "The crystal's structure or ground state is in some doubt; see the notes after the results.", "structure": {"cell": {"a": 9.065, "b": 3.984, "c": 7.331}, "sites": [["Mg", "2e", 0.25, 0, 0.4296], ["Fe", "2e", 0.25, 0, 0.8138], ["In", "2a", 0, 0, 0], ["In", "2f", 0.25, 0.5, 0.0994], ["In", "4j", 0.0682, 0.5, 0.6796]], "relaxed_in": "r²SCAN", "starting_structure": "a guess, made by putting other elements into a known structure and scaling its cell"}, "values": {"filled_shells": {"Fe 3d": {"electrons_per_atom": 6.8, "centre_eV": -2.38, "lower_mark_eV": -3.8, "upper_mark_eV": -0.6}, "In 5s": {"electrons_per_atom": 1.2, "centre_eV": -5.49, "lower_mark_eV": -8.9, "upper_mark_eV": -1.7}, "In 5p": {"electrons_per_atom": 2.2, "centre_eV": -3.38, "lower_mark_eV": -7.6, "upper_mark_eV": -0.7}}, "states_at_the_fermi_level_per_eV_per_atom": 0.34, "mean_states_per_eV_per_atom_in_ranges_from_the_fermi_level": {"−1.5 to 0 eV": 0.55, "−0.3 to 0 eV": 0.34, "0 to 0.3 eV": 0.39, "0 to 1.5 eV": 0.52}, "shares_at_the_fermi_level_percent": {"In 5p": 41, "Fe 3d": 37, "In 5s": 10, "the rest": 13}, "states_at_the_fermi_level_per_eV_per_atom_of_its_element": {"Fe 3d": 0.74, "In 5s": 0.048, "In 5p": 0.21}}, "ground_state": {"method": "r²SCAN", "program": "our DFT code", "energy_above_hull_meV_per_atom": 115, "magnetic_order": "antiferromagnetic"}, "notes_on_the_results": {"notes": ["Within 1.5 eV of the Fermi level the density of states, per eV and atom and averaged over about 0.1 eV, is highest (0.77) at −0.80 eV. Within 1.5 eV of the Fermi level it is lowest (0.33) at −0.15 eV.", "The remaining notes are on the crystal's structure and ground state.", "The crystal's relaxation moved far from the starting structure."]}, "run_times": {"this_property": ["Our DFT code, r²SCAN single point with density of states (12 atoms, 180 k-points, 1,224-point k-mesh for the density of states, spin-polarised): 2.8 min on 16 vCPUs (AMD EPYC)."]}}